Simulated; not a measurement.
{"what": "Modifying a surface, as before an etch: N replaced by 3 Cl, on bare GaN(10-10)", "coverage": "2 exchanges in the cell, which is 2.0 per nm², or 1/3 for each (1×1) cell of the unreconstructed face", "series": "The coverage changes, through 1, 2, 3 and 4 in the cell.", "method": "Plane-wave PAW DFT in our DFT code, with a smooth cutoff centred on 570 eV, a Γ-centred 2×2 mesh, a dipole correction, and Gaussian smearing of 0.02 eV, extrapolated to zero. Slabs and gases were relaxed in r²SCAN+rVV10. RPBE, rev-vdW-DF2 and HSE06 are single points on the r²SCAN+rVV10 structures and lattice, and of those only rev-vdW-DF2 has dispersion. The cell keeps the untreated lattice, so a modified layer can be strained. Energies have no zero-point, thermal or spin–orbit terms, and none is a barrier. Each slab's energy had a search for lower electronic states, spin-polarised ones included (a lighter one in HSE06). Each gas is the lowest of a few shapes, in each functional's own lowest spin, which needn't be the measured ground state.", "starting_surface": "Ga₄₈N₄₈, over 98.6 Å². The slab was cut from the bulk crystal, with 4 bilayers and a bare, relaxed back. The lowest 2 are held.", "search": "Basin hopping with short anneals, on the learned potentials PET-MAD-XS and PET-MAD-S (1.6), which have no spin, tried 7,042 structures, with the added atoms on the surface, in its bonds and beneath it. From the lowest, 200 more were tried on another learned potential. The lowest structures on like materials, at a lower coverage (repeated at other sites) and with other added elements were also tried here, first on a learned potential. The surface's own atoms could move, but none was added or lost beyond the exchange, which fixes only the net composition. A structure didn't count if a molecule had come off, if two like added atoms had bonded, if one lay among the held atoms, or if it stood over 6 Å above the starting top. DFT calculated 20 of them and relaxed 13, with PET-MAD-S choosing the optimiser's steps. The lowest in this cell needn't be the real surface's form, nor one that it can reach.", "known_errors": "This surface's values haven't been checked against measurements. On elemental metals, r²SCAN+rVV10 overbound 14 measured adatoms by a mean 12% of their bonds (0.41 eV), and RPBE erred by 5%. Against nine measured enthalpies of reactions among main-group gases, the bare electronic energies were off by a mean 2% (0.16 eV) in r²SCAN+rVV10, 8% in RPBE, 5% in rev-vdW-DF2 and 2% in HSE06. Against four of tungsten's fluorides, which also lack spin–orbit coupling, r²SCAN+rVV10 overbound by a mean 7% (0.9 eV). Removal energies haven't been checked against measurements, and aren't etch rates. They can jump by several eV between coverages, with how well the hole heals. Of about 1,600 whose remaining atoms another calculation also reached, a fifth were over 10% lower with the rest in its lowest known form. RPBE's removal energies can be far below the others'. In one test each on Si, TiN and HfO₂, relaxing the slabs in RPBE at its own volume raised them by 1, 5 and 19% (up to 0.65 eV), which closed under a fifth of that difference. A second search, twice as hard and from another seed, ended over 0.05 eV a cell above or below the first in 3 of 78 plain overlayers, and in 33 of 76 rebuilt layers. Those 33 differed by a median 3% of the mean reaction energy (0.04 eV), and four by over 10%. On the same structures and one k-point, VASP differed from our DFT code by a mean 0.7% in both 173 reaction energies (0.01 eV) and 100 removal energies (0.03 eV). Lower structures can still have been missed. A rebuilt layer's shift of levels depends on the structure that its search ended in, which all the methods share. In 76 such layers a second search moved it by a mean 22% (0.24 eV) in r²SCAN+rVV10, and by up to 2 eV, with a change of sign. It moved 78 plain overlayers' shifts by a mean 4%, and seven of those by 0.05 to 0.5 eV.", "lowest_structure_in_r²SCAN+rVV10": "Back bonds broken in the cell, besides those of the atoms that were exchanged: 0. Added atoms that lie beneath a neighbour: 0. Atoms other than H, N, O, S and halogens that lie over 1.2 Å from the starting places that they best match: 2 Ga (up to 1.3 Å). New bonds among the surface's own atoms: 2 Ga–N.", "reaction_energies_eV (negative is downhill)": [{"reaction": "N(surface) + 3 HCl(g) → 3 Cl(surface) + NH₃(g)", "mean_from_the_starting_surface": {"r²SCAN+rVV10": -4.38, "RPBE": -3.16, "rev-vdW-DF2": -3.91, "HSE06": -3.88}, "methods_on_its_sign": "they agree", "mean_from_1_to_2_in_the_cell": {"r²SCAN+rVV10": -4.1, "RPBE": -2.84, "rev-vdW-DF2": -3.67, "HSE06": -3.55}}, {"reaction": "N(surface) + 3/2 Cl₂(g) → 3 Cl(surface) + 1/2 N₂(g)", "mean_from_the_starting_surface": {"r²SCAN+rVV10": -6.26, "RPBE": -5.07, "rev-vdW-DF2": -5.65, "HSE06": -5.71}, "methods_on_its_sign": "they agree"}], "taking_off_an_atom": {"about": "The energy to take one atom of the surface into the gas, alone or with ligands from within 5 Å. PET-MAD-S ranked up to 12 unlike atoms that have enough within that reach, mostly with only their own and the nearest others, and DFT relaxed what the easiest of those left behind. That had no further search, so each value is an upper bound on its reaction's energy in this cell. A lone atom was taken from a modified site. Bonds and moves are net changes, since a like atom can drop into the hole. Only these products were tried.", "from_this_surface": [{"leaves_as": "GaCl₃(g)", "its_unpaired_electrons_in_r²SCAN+rVV10": 0, "energy_eV": {"r²SCAN+rVV10": 5.0, "RPBE": 3.08, "rev-vdW-DF2": 4.42, "HSE06": 4.21}, "methods_on_the_sign": "they agree", "bonds_cut": {"Ga–N": 3, "Ga–Cl": 2}, "its_ligands": "It had 1 of its 3 ligands, and took 2 from other atoms.", "atoms_tried": 7, "largest_move_of_the_rest_Å": 0.54}]}, "the_modified_layer": {"about": "All in r²SCAN+rVV10, as means over each group. For the surface's own atoms, two numbers are the values before and after the modification. Bonds are judged by distance. A back bond joins two of the starting surface's atoms, other than H and terminal groups, and counts as broken once it's 25% longer or another atom has gone into it. ICOHP (more negative for a stronger covalent bond, and not a bond energy) and the bond order ICOBI come from our DFT code's own, still provisional projection, and compare only between bonds of the same elements. Bader's charges are left out where their basins are in doubt. Löwdin's depend on the projection, and show only trends.", "added_atoms": [{"atoms": "4 Cl, bonded to 1 Ga", "height_over_those_Å": 2.05, "Bader_charge_e": -0.58, "Löwdin_charge_e": -0.22, "Cl–Ga": {"length_Å": 2.14, "ICOHP_eV": -7.34, "ICOBI": 0.93}}, {"atoms": "2 Cl, bonded to 2 Ga", "height_over_those_Å": 1.33, "Bader_charge_e": -0.58, "Löwdin_charge_e": 0.0, "Cl–Ga": {"length_Å": 2.272, "ICOHP_eV": -4.87, "ICOBI": 0.58}}], "lowest_and_highest_added_atom_over_the_starting_top_Å": [0.43, 2.33], "mean_distance_to_the_nearest_like_added_atom_Å": {"Cl": 3.27}, "the_surface's_atoms": [{"atoms": "6 Ga, bonded to 1 Cl of the added atoms", "rise_Å": 0.27, "Bader_charge_e": [1.6, 1.67], "change_of_Löwdin_charge_e": -0.09, "back_bonds_an_atom": {"before": 3.3, "kept": 2.7, "lost_in_the_exchange": 0.7, "new": {"N": 0.3}}, "kept_back_bonds": {"to": "N", "length_Å": [1.906, 1.947], "ICOHP_eV": [-6.12, -5.57], "ICOBI": [0.744, 0.665]}}, {"atoms": "1 Ga, bonded to 2 Cl of the added atoms", "rise_Å": -0.13, "Bader_charge_e": [1.68, 1.62], "change_of_Löwdin_charge_e": -0.12, "back_bonds_an_atom": {"before": 4.0, "kept": 2.0, "lost_in_the_exchange": 2.0}, "kept_back_bonds": {"to": "N", "length_Å": [1.987, 1.9], "ICOHP_eV": [-4.99, -6.22], "ICOBI": [0.574, 0.772]}}], "broken_back_bonds_in_the_cell": 0}, "levels_eV": {"about": "The edges are the highest filled and lowest empty levels on the mesh, from the vacuum over the top face. The whole slab's are often states of its untreated back, so the upper half's take only levels with a third or more of their weight above about the starting slab's middle, and can jump by 1 eV or more as a level crosses that share. They are a thin slab's, which may be surface states, and aren't the bulk's ionisation energy or electron affinity.", "edges": {"r²SCAN+rVV10": {"before": {"whole_slab": [-5.87, -3.91], "upper_half": [-5.87, -3.91]}, "after": {"whole_slab": [-7.83, -5.68], "upper_half": [-7.83, -4.73]}}, "HSE06": {"before": {"whole_slab": [-6.27, -3.46], "upper_half": [-6.27, -3.46]}, "after": {"whole_slab": [-8.39, -5.41], "upper_half": [-8.39, -4.43]}}}, "rise_of_the_vacuum_level_over_the_held_atoms'_potential": {"r²SCAN+rVV10": 1.96, "RPBE": 1.97, "rev-vdW-DF2": 1.81, "HSE06": 2.13}}, "other_structures": {"others_that_r²SCAN+rVV10_relaxed_to_within_0.01_to_0.2_eV_a_cell": 5, "some_with_other_sites_or_bonds (which needn't be the next lowest)": [{"r²SCAN+rVV10_energy_above_this_one_eV_a_cell": 0.19, "added_atoms": "3 Cl bonded to 2 Ga; 2 Cl bonded to 1 Ga; 1 Cl bonded to 3 Ga. Broken bonds of the surface's own: 0. New ones: 1."}, {"r²SCAN+rVV10_energy_above_this_one_eV_a_cell": 0.82, "added_atoms": "3 Cl bonded to 1 Ga; 2 Cl bonded to 2 Ga; 1 Cl bonded to 3 Ga. Broken bonds of the surface's own: 2. New ones: 2."}]}, "structure": {"about": "Relaxed in r²SCAN+rVV10, in Cartesian Å, and without its 48 deepest atoms.", "cell": [[10.845, 0.0, 0.0], [-4.937, 9.095, 0.0], [0.0, 0.0, 29.0]], "added": ["Cl 8.89 1.15 13.46", "Cl 0.42 8.33 13.46", "Cl 6.23 5.96 13.32", "Cl 2.77 4.08 13.32", "Cl 7.27 3.25 11.56", "Cl 4.48 1.74 11.56"], "others": ["Ga 8.72 0.64 11.40", "Ga 0.95 8.19 11.40", "Ga 5.67 6.29 11.28", "Ga 2.80 4.73 11.28", "N -0.76 4.72 11.11", "N 1.72 0.18 11.11", "N 4.74 7.94 10.98", "N 1.93 6.41 10.98", "Ga 0.07 3.11 10.95", "Ga -2.32 7.70 10.95", "N 7.17 0.11 10.35", "N 4.57 4.90 10.32", "N -0.88 1.65 10.25", "N -0.58 7.70 10.25", "N 7.40 6.30 10.25", "N 1.85 3.29 10.25", "Ga -2.39 4.71 10.24", "Ga 2.61 1.53 10.24", "Ga 5.47 3.24 10.21", "Ga -4.81 9.06 10.16", "Ga 0.29 5.94 10.16", "Ga 3.17 7.47 10.05", "Ga 6.82 0.76 8.55", "N 5.87 2.50 8.49", "Ga 9.58 2.26 8.43", "Ga -0.89 8.36 8.43", "N 8.65 3.99 8.43", "N 3.11 0.98 8.43", "Ga 4.34 5.32 8.38", "Ga 7.13 6.82 8.36", "Ga 1.56 3.80 8.36", "N -4.62 8.53 8.30", "N 0.62 5.49 8.30", "N 3.43 7.00 8.24", "N 8.47 0.98 7.51", "N 0.80 8.58 7.51", "Ga 6.98 3.79 7.50", "Ga 4.19 2.28 7.50", "N -1.99 7.04 7.49", "N 0.45 2.47 7.49", "N 6.05 5.49 7.48", "N 3.27 3.98 7.48", "Ga -1.10 5.31 7.48", "Ga 1.41 0.78 7.48", "Ga 4.51 8.38 7.46", "Ga 1.69 6.85 7.46"]}, "second_code": {"method": "r²SCAN+rVV10 single points on the same structures, in our DFT code and in VASP (600 eV), in eV. Both use one k-point, so they compare the codes and aren't converged values.", "N(surface) + 3 HCl(g) → 3 Cl(surface) + NH₃(g)": {"our DFT code": -4.38, "VASP": -4.35}, "taking off GaCl₃(g)": {"our DFT code": 4.99, "VASP": 4.99}}, "run_times": ["r²SCAN+rVV10 relaxation of the starting surface in our DFT code, with other functionals' single points (96 atoms): 776 s on 16 vCPUs (AMD EPYC).", "r²SCAN+rVV10 relaxations of a gas in our DFT code, with other functionals' single points, 5 runs (2 to 4 atoms): 56 to 291 s each on 8 vCPUs (AMD EPYC).", "relaxations with the treatment undone, on the learned potential PET-MAD-S (1.6): 149 s on 16 vCPUs (AMD EPYC).", "HSE06 single points in our DFT code, from r²SCAN+rVV10's states, 2 runs (96 to 100 atoms): 29 to 54 s each on one H100.", "basin hopping on the learned potentials PET-MAD-XS and PET-MAD-S (1.6), 2 runs (100 atoms): 1,194 to 1,258 s each on 16 vCPUs (AMD EPYC, Intel Xeon).", "relaxations with a learned potential, and not DFT, 4 runs (100 atoms): 2 to 24 s each on one shared H100.", "r²SCAN+rVV10 relaxations of a coverage's candidates in our DFT code, with other functionals' single points (100 atoms): 1,960 s on 16 vCPUs (AMD EPYC).", "r²SCAN+rVV10 relaxations of the surfaces that products leave behind, in our DFT code, with other functionals' single points (96 atoms): 595 s on 16 vCPUs (Intel Xeon).", "single point with r²SCAN+rVV10 in our DFT code, 3 runs (96 to 100 atoms): 39 to 74 s each on 16 vCPUs (AMD EPYC, Intel Xeon)."]}